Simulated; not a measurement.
{"formula": "Zr4Co3Si", "space_group": "Pm", "property": "magnetic ground state among collinear orders", "method": {"name": "r²SCAN", "program": "dft", "known_error": "On metals of V to Ni other than oxides and halides in our tests, it told rightly whether a magnet has a net moment or is an antiferromagnet in 82 of 96, made strong magnets' net moments 14% too large on average, and gave moments to 13 of 22 that have no magnetic order. Its competing phases and elements may have used any of our builds. Put on one zero, their energies agreed within 0.13 meV per atom in nine of ten, but about one magnetic run in fifty ended in another state."}, "notes": ["The moments are spins alone, and a site's is that within a sphere whose radius is about 0.4 of its atom's shortest bond.", "A label such as Zr1 counts that element's sites, in the structure's order.", "Moments that are too large can reverse the polarisation's sign, as they do in iron.", "r²SCAN puts the magnetic metals Cr, Fe and Co too low in energy beside many of their compounds, so one that has been made can seem unstable, most of all where that element is among its competing phases.", "In our tests r²SCAN made most magnetic metals' net moments too large, a few by over half. A weak moment can be several times too large, and even a large one may not be real."], "caution": "Some of these results are doubtful; see the notes after them.", "structure": {"cell": {"a": 5.359, "b": 4.039, "c": 6.235, "beta": 89.18}, "sites": [["Zr", "1a", 0, 0, 0], ["Zr", "1a", 0.2412, 0, 0.5267], ["Zr", "1b", 0.4942, 0.5, 0.1652], ["Zr", "1b", 0.7087, 0.5, 0.6749], ["Co", "1a", 0.517, 0, 0.8998], ["Co", "1a", 0.7362, 0, 0.3772], ["Co", "1b", 0.2083, 0.5, 0.791], ["Si", "1b", -0.0029, 0.5, 0.305]], "relaxed_in": "r²SCAN", "starting_structure": "a calculated one from the Open Quantum Materials Database"}, "values": {"magnetic_order": "ferrimagnetic", "kind_of_order_is_decided_in_this_method": false, "net_moment_μB_per_formula_unit": 0.56, "magnetisation_T": 0.048, "site_moments_μB": {"Zr1": 0.04, "Zr2": 0.07, "Zr3": -0.1, "Zr4": -0.06, "Co1": 0.82, "Co2": 1.03, "Co3": -1.06}, "spin_polarisation_at_fermi_level_percent": -9, "list_of_orders": [{"order": "the ground state's order (spins opposed in all of the Co1–Co3 pairs at 2.70 Å, none of the Co1–Co2 pairs at 3.22 Å and none at 3.45 Å)", "energy_meV_per_magnetic_atom": 0}, {"order": "spins opposed in all of the Co1–Co3 pairs at 2.70 Å, all of the Co1–Co2 pairs at 3.22 Å and none at 3.45 Å", "energy_meV_per_magnetic_atom": 5.3}, {"order": "spins opposed in none of the Co1–Co3 pairs at 2.70 Å, all of the Co1–Co2 pairs at 3.22 Å and all at 3.45 Å", "energy_meV_per_magnetic_atom": 10.4}]}, "ground_state": {"method": "r²SCAN", "program": "dft", "energy_above_hull_meV_per_atom": 136}, "notes_on_the_results": {"notes": ["By their coarse meshes of k-points, the list's energies can be several meV off.", "The polarisation is averaged over about 0.1 eV, and is negative since it favours the minority spin.", "The magnetic order is undecided, since the lowest states are too close to rank with confidence. One of them has opposed spins and no net moment, and the values are for another. Spins are opposed in all of the Co1–Co3 pairs at 2.70 Å and in none of the Co1–Co2 pairs at 3.22 Å.", "This is the lowest state found from 25 collinear starts. The list's distances and energies, per Co, are from rougher runs with fewer k-points, on the structure relaxed from parallel spins. Some spins of a parallel start turned over by themselves, so there is no relaxed parallel state to compare with. The list leaves out further states, from +11.6 up."]}}